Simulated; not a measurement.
{"property": "core-level binding energies and their shifts (XPS)", "surface": "amorphous SiO₂ with 2.1 OSiMe₃ and 2.1 OH per nm²", "species": "HfI4 (hafnium tetraiodide), adsorbed whole. Its Hf is bonded to 2 O of the surface.", "structure_from": "r²SCAN+rVV10 in our DFT code relaxed it, after a search with a learned potential. It's the lowest structure found in which the adsorbate stays whole, and its reactions, which may lead lower, weren't searched for. In that functional it lies at -1.31 eV from the clean slab and the free adsorbate.", "series": ["Core levels after adsorption of compounds of Hf on amorphous SiO₂ with 2.1 OSiMe₃ and 2.1 OH per nm², changing the ligands", "Core levels after adsorption of HfI4 on amorphous SiO₂, changing how the surface is ended"], "slab": "The slab was cut from a glass that the learned potential PET-MAD-S 1.6 quenched from the melt, and that r²SCAN+rVV10 relaxed to zero stress. Its lower part is held, and the cut bonds there are capped with H or OH. That potential chose which silanols to condense, and annealed the top, and r²SCAN+rVV10 then chose among several forms. SiMe₃ took the place of H in half of the silanols. Here its cell has 60 O, 32 Si, 36 H, 9 C, Hf and 4 I in all, on 1.45 nm², which makes 0.69 of the added species per nm². This is one patch of 1.5 nm² of one glass, whose sites differ from each other and from other patches'. It has strained small rings, and hollows about 5 Å deep. The clean face is metastable, as a rearranged form of a slab of 137 atoms lies about 0.1 eV lower in r²SCAN+rVV10.", "definition": "A binding energy is the energy that takes one electron out of that atom's core shell, with the other electrons relaxed and the nuclei held, as in the main line of an X-ray photoelectron spectrum (XPS). It counts from the clean face's vacuum level, with the substrate's own lines held where they are on the clean face, as spectra are aligned in practice. A measured spectrum counts from the sample's Fermi level, and so lies several eV lower, so it's the distances between the lines here, the substrate's included, that compare with one. A shift is this line less the other, so that a positive one is a higher binding energy. Its initial-state part is the change in the depth of the shell's Kohn–Sham level without a hole, and its final-state part is the rest, which is negative where the hole is better screened. Satellites, multiplets and vibrations are left out.", "method": "Plane-wave PAW DFT in VASP 6.6.1, in r²SCAN, HSE06 and PBEsol, all on that one structure, with a cutoff of 450 eV, real-space projectors, Gaussian smearing of 0.05 eV, the Γ point, and the Coulomb kernel cut off across the vacuum. The PAW files are O, Si_GW, H, C, Hf_sv_GW and I. Each energy is the difference of two self-consistent total energies, with and without the hole (ΔSCF). The hole is spherical and has no spin, and the rest of the core is frozen. The runs have no spin. The electron leaves the slab. Our own classical correction turns the thin slab, with a hole in every cell, into a thick solid with one hole. It treats the hole as a charge in a layered dielectric (after Komsa and Pasquarello, Phys. Rev. Lett. 110, 095505, 2013), whose permittivity is the slab's own answer to a field in r²SCAN. With a hole the bands' fillings are held, with few or no empty bands, so VASP's warnings of too few bands and of their order are expected. The energy is minimised until a step gains under 3 meV, or for at most 16 steps (twice, if those still gain over 30), in PBEsol from the ground state's orbitals, and then in each other functional from the last one's. That aims at the state which grows out of the ground state, though where the hole pulls an empty level down, electrons can drift into it. Charges are Bader's, from critic2, and count the hole's own. They're only a rough guide to a shift, since a hole makes its atom's basin swell, and the border between two atoms of one element moves easily. So a species' gain of Bader electrons overstates what the hole draws from the slab, most of all where its atom is bonded to the surface. A bond here is a distance within about 0.4 Å of the sum of two covalent radii.", "scale": "The calculation gives only differences, so each functional is made to match one measured line of each element, which no shift depends on: Hf 4f7/2 at 14.2 eV from the Fermi level in hafnium (as given by the X-Ray Data Booklet), with HSE06 made to match r²SCAN on HfCl4 gas instead; I 3d5/2 at 627.56 eV in HI gas (as given by Beach, 1985); O 1s at 539.9 eV in H2O gas (as given by Ozaki et al., 2016); Si 2p3/2 at 107.1 eV in SiH4 gas (our estimate from the 107.3 eV that Ozaki et al., 2016 give for Si 2p, which we take for the doublet's centre). ", "known_errors": "Our lab check was on OH, water and small molecules on oxides, half of them on TiO₂. r²SCAN missed 14 measured shifts between two lines of one element in one sample by 0.30 eV on average, or 11% of their mean size (HSE06 by 0.31 eV and PBEsol by 0.29 eV), and by 1.1 at most, and had the right sign in 14 of the 14 of 0.2 eV or more. It missed 4 distances between lines of unlike elements by 0.34 eV on average, or 0.16% (HSE06 by 0.26 eV and PBEsol by 0.53 eV), and by 0.5 at most. That met our own marks. It had no case like this one, with such a species on this sort of substrate, so these values' errors may be larger. A transition metal's own line in a compound is less sure: r²SCAN missed 6 measured shifts of Ti, Cr, Fe and Co between gases by 0.45 eV on average, or 18% (HSE06 by 0.30 eV). The scale of Hf is set in a metallic crystal, and carries over to other materials less well. On such scales r²SCAN's binding energies of gases were off from measurements by -0.1 to +0.1 eV for Sn, -1.2 to -0.3 eV for Ti, -1.1 to -0.3 eV for Cr, +0.3 to +0.4 eV for Fe and +0.2 to +0.9 eV for Co (at most 0.3%), and no other element was tested. A distance between such a line and another element's has that error too, and shifts between like compounds should be surer. On the molecules by which we chose the PAW files, r²SCAN's shifts differed on average from those of all-electron PySCF, whose whole core relaxes, by 0.04 eV for Hf (2%; 3 molecules; 0.25 eV in the final-state part alone), 0.05 eV for I (1%; 3 molecules; 0.32 eV in the final-state part alone), 0.03 eV for O (2%; 8 molecules; 0.05 eV in the final-state part alone) and 0.18 eV for Si (7%; 6 molecules; 0.11 eV in the final-state part alone). In tests on a few insulators and semiconductors, a line moved by 0.03 eV on average and 0.16 at most with the holes twice as far apart, at the same coverage (21 holes, in PBEsol); by 0.03 eV on average and 0.10 at most with a thicker slab (9 holes, in PBEsol); by 0.01 eV on average and 0.08 at most with a finer k-mesh (15 holes, in PBEsol); by 0.03 eV on average and 0.13 at most with a cutoff of 600 eV and exact projectors (9 holes, in r²SCAN). Between our thin slabs of one compound, the distance of the substrate's own lines from each other varies by up to about 0.4 eV (0.7 in SrTiO₃). No shift of a surface species from a free molecule was checked against measurements, and such a one also has the error of the face's vacuum level. The lines are for this coverage, and include the field of the species in the other cells. In three PBEsol tests outside metals, a quarter of the coverage moved a line by 0.14 to 0.37 eV, or 14 to 27% of the species' change to the vacuum level. A line also depends on its structure: bonds 0.02 Å shorter moved one molecule's Hf 4f by 0.22 eV.", "substrate": {"about": "Its own lines are of a hole on one atom near the clean slab's middle, which is only 7 Å under its outermost atoms, moved by their initial-state shifts to the mean of that element's atoms there.", "binding_energy_eV": {"Si 2p3/2": {"r²SCAN": 108.38, "HSE06": 108.42, "PBEsol": 108.13}, "O 1s": {"r²SCAN": 537.58, "HSE06": 537.54, "PBEsol": 537.54}}, "standard_deviation_of_those_atoms'_levels_in_r²SCAN_eV": {"Si": 0.18, "O": 0.16}, "electronic_permittivity_in_the_slab's_middle_in_r²SCAN": 2.3, "change_of_the_vacuum_level_from_the_clean_face's_in_r²SCAN_eV": 0.81}, "lines": [{"line": "Hf 4f7/2", "atom": "Hf1", "which_is": "Hf in HfI4, bonded to 4 I, and to 2 O of the surface", "atoms_like_it_with_itself": 1, "bond_lengths_ang": {"I": [2.7, 2.72, 2.79, 2.8], "surface O": [2.3, 2.39]}, "height_over_the_clean_face's_outermost_heavy_atom_ang": -1.4, "binding_energy_eV": {"r²SCAN": 21.7, "HSE06": 21.76, "PBEsol": 21.29}, "shifts": [{"from": "free HfI4's Hf bonded to 4 I", "eV": {"r²SCAN": -1.59, "HSE06": -1.58, "PBEsol": -1.66}, "initial-state_part_in_r²SCAN_eV": -0.87, "final-state_part_in_r²SCAN_eV": -0.72}], "in_r²SCAN": {"bader_charge_without_and_with_the_hole_e": [2.13, 1.92], "species'_gain_of_bader_electrons_with_the_hole": 0.17, "correction_for_the_hole's_images_already_included_eV": 2.41}}, {"line": "I 3d5/2", "atom": "I2", "which_is": "I in HfI4, bonded to Hf", "atoms_like_it_with_itself": 4, "bond_lengths_ang": {"Hf": [2.79]}, "height_over_the_clean_face's_outermost_heavy_atom_ang": 0.0, "binding_energy_eV": {"r²SCAN": 623.8, "HSE06": 623.83, "PBEsol": 623.83}, "shifts": [{"from": "free HfI4's I bonded to Hf", "eV": {"r²SCAN": -2.5, "HSE06": -2.52, "PBEsol": -2.49}, "initial-state_part_in_r²SCAN_eV": -1.75, "final-state_part_in_r²SCAN_eV": -0.75}], "in_r²SCAN": {"bader_charge_without_and_with_the_hole_e": [-0.56, 0.1], "species'_gain_of_bader_electrons_with_the_hole": 0.12, "range_of_the_like_atoms'_initial-state_shifts_from_this_one_eV": [-0.01, 0.33], "correction_for_the_hole's_images_already_included_eV": 2.44}}, {"line": "O 1s", "atom": "O3", "which_is": "surface O bonded to H and Si, and to Hf of the species", "atoms_like_it_with_itself": 2, "bond_lengths_ang": {"H": [0.99], "Si": [1.64], "species Hf": [2.39]}, "hydrogen_bonds": ["donated to O, 1.70 Å from the H"], "height_over_the_clean_face's_outermost_heavy_atom_ang": -2.7, "binding_energy_eV": {"r²SCAN": 538.05, "HSE06": 538.04, "PBEsol": 537.94}, "shifts": [{"from": "the substrate's own line", "eV": {"r²SCAN": 0.47, "HSE06": 0.5, "PBEsol": 0.4}, "initial-state_part_in_r²SCAN_eV": 0.61, "final-state_part_in_r²SCAN_eV": -0.14}], "in_r²SCAN": {"bader_charge_without_and_with_the_hole_e": [-1.53, -0.92], "range_of_the_like_atoms'_initial-state_shifts_from_this_one_eV": [0.0, 0.05], "correction_for_the_hole's_images_already_included_eV": 2.35}}], "agreement_of_the_functionals": {"shifts_whose_sign_they_agree_on": 3, "shifts_whose_sign_they_disagree_on": 0, "their_mean_span": "0.07 eV, or 5% of the shifts' mean size"}, "clean_face's_top_atoms'_binding_energies_in_r²SCAN_eV": ["O bonded to H and Si, 3.2 Å deep: 537.10", "O bonded to H and Si, 3.8 Å deep: 538.13", "O bonded to 2 Si, 4.9 Å deep: 537.47"], "structure": {"about": "In Å, with z along the outward normal. The atoms with lines are numbered, and the rest of the species and the slab's nearest atoms follow.", "cell_ang": [[12.048, 0.0, 0.0], [-0.184, 12.041, 0.0], [0.0, 0.0, 24.0]], "atoms": ["Hf1 0.00 0.00 0.00", "I2 2.32 0.50 1.46", "O3 1.48 -1.39 -1.25", "I -1.25 -1.43 1.95", "I -1.71 -1.00 -1.98", "I -1.19 2.36 0.56", "H 1.41 -2.38 -1.25", "Si 2.04 -0.34 -2.38", "O 1.13 0.90 -1.79", "O 1.23 -4.05 -0.98", "O 3.59 -0.02 -2.22", "O 1.76 -0.72 -3.93", "H 1.09 1.85 -2.06", "H -3.73 -2.90 -0.82", "H 3.87 -2.06 0.90", "H 1.62 -2.66 1.67", "H -1.53 -4.01 0.17", "O -1.60 3.94 -2.28", "O -4.25 0.40 -3.56", "H 0.99 4.85 -0.03", "H 0.96 -3.83 2.79", "O 1.07 -3.94 -3.63", "H -4.26 4.11 -0.09"]}, "run_times": ["the ground state of a slab in VASP, in PBEsol and then r²SCAN and then HSE06, with its answer to a field (142 atoms): 1,347 s on 16 vCPUs (Intel Xeon).", "a core hole of a slab in VASP, in PBEsol and then r²SCAN and then HSE06, 3 runs (142 atoms): 723 to 926 s each on 16 vCPUs (AMD EPYC, Intel Xeon)."]}